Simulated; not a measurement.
{"formula": "La10Ge3Se7", "space_group": "C2/m", "property": "electric field gradients and quadrupole couplings", "method": {"name": "r²SCAN+rVV10", "program": "dft", "known_error": "In our tests on 74 crystals, 83 quadrupole couplings of various elements lay typically 10% from the measured ones, and within 25% four times in five, though small ones can be far off."}, "notes": ["The gradients are for atoms at rest. Vzz is the tensor's principal value of largest size. A coupling is the size of eQVzz/h, for the isotope's tabulated quadrupole moment Q (Stone, IAEA, INDC(NDS)-0833, 2021). A site's number counts its element's sites in the structure's order."], "structure": {"cell": {"a": 7.525, "b": 21.694, "c": 7.535, "beta": 109.55}, "sites": [["La", "4i", 0.2461, 0, 0.7551], ["La", "8j", 0.25, 0.2985, 0.2576], ["La", "8j", 0.2493, 0.4001, 0.7499], ["Ge", "2a", 0, 0, 0], ["Ge", "4h", 0, 0.3013, 0.5], ["Se", "2d", 0, 0.5, 0.5], ["Se", "4g", 0, 0.2001, 0], ["Se", "4g", 0, 0.3998, 0], ["Se", "4h", 0, 0.0993, 0.5]], "relaxed_in": "r²SCAN+rVV10", "starting_structure": "a guess, made by putting other elements into another crystal's structure, and relaxing or resizing it with learned potentials"}, "values": {"sites": {"La1": {"Vzz_1e21_V_per_m2": -4.43, "asymmetry": 0.06, "Vzz_axis": "along its bonds to Ge and Se", "isotope": "139La", "quadrupole_coupling_size_MHz": 22.0, "highest_NQR_line_MHz": 4.72}, "La2": {"Vzz_1e21_V_per_m2": 4.97, "asymmetry": 0.28, "Vzz_axis": "towards a neighbouring Se", "isotope": "139La", "quadrupole_coupling_size_MHz": 24.7, "highest_NQR_line_MHz": 5.26}, "La3": {"Vzz_1e21_V_per_m2": -10.7, "asymmetry": 0.05, "Vzz_axis": "towards a neighbouring Ge", "isotope": "139La", "quadrupole_coupling_size_MHz": 53.1, "highest_NQR_line_MHz": 11.4}, "Ge1": {"Vzz_1e21_V_per_m2": -2.88, "asymmetry": 0.14, "isotope": "73Ge", "quadrupole_coupling_size_MHz": 13.7, "highest_NQR_line_MHz": 2.27}, "Ge2": {"Vzz_1e21_V_per_m2": -1.38, "asymmetry": 0.13, "isotope": "73Ge", "quadrupole_coupling_size_MHz": 6.54, "highest_NQR_line_MHz": 1.09}, "Se1": {"Vzz_1e21_V_per_m2": 3.55, "asymmetry": 0.09}, "Se2": {"Vzz_1e21_V_per_m2": 2.11, "asymmetry": 0.52}, "Se3": {"Vzz_1e21_V_per_m2": -1.46, "asymmetry": 0.1}, "Se4": {"Vzz_1e21_V_per_m2": 0.75, "asymmetry": 0.3}}}, "ground_state": {"method": "r²SCAN+rVV10", "program": "dft", "energy_above_hull_meV_per_atom": 0, "magnetic_order": "none"}, "notes_on_the_results": {"notes": ["At Ge1, Ge2, Se1, Se2, Se3 and Se4, a coarser mesh of k-points may change the gradient by up to a quarter, or by 0.04 × 10²¹ V/m² where it is small."]}, "run_times": {"this_property": ["r²SCAN+rVV10 single point with electric field gradients, 2 runs (20 atoms): 34 s (192 k-points) and 59 s (360 k-points) on 16 vCPUs (AMD EPYC)."]}}